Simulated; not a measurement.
{"formula": "MgAl2Te2Se2", "space_group": "P1", "property": "band gap under pressure", "method": {"name": "r²SCAN+rVV10, from cells of slightly less and more volume with the shape and atoms relaxed, at 0 K", "program": "dft", "known_error": "In our tests of r²SCAN on nine mostly stiff crystals without moments, the gap's dE/d ln V was on average 1.0 eV from the measured one and its dE/dP 7 meV per GPa, though a soft crystal's error per GPa can be many times that."}, "notes": ["The slopes leave out spin–orbit coupling, which can change them.", "The remaining notes are on the crystal's structure and ground state.", "The gap in r²SCAN+rVV10 is typically 20 to 30% too narrow, by our tests."], "caution": "Some of these results are doubtful; see the notes after them.", "structure": {"cell": {"a": 5.94, "b": 6.008, "c": 6.936, "alpha": 114.33, "beta": 114.49, "gamma": 90.23}, "sites": [["Mg", "1a", 0, 0, 0], ["Al", "1a", 0.2729, 0.7729, 0.4965], ["Al", "1a", 0.4985, 0.5416, 0.9941], ["Te", "1a", 0.1174, 0.1567, 0.7205], ["Te", "1a", 0.8696, 0.4176, 0.2728], ["Se", "1a", 0.3982, 0.8901, 0.2565], ["Se", "1a", 0.6092, 0.6337, 0.7338]], "relaxed_in": "r²SCAN+rVV10", "starting_structure": "a calculated one from the Open Quantum Materials Database"}, "values": {"gap_slope_with_pressure_meV_per_GPa": null, "gap_slope_with_log_volume_eV": null, "least_direct_gap_slope_with_log_volume_eV": 2.11, "hydrostatic_bulk_modulus_GPa": 34.6}, "ground_state": {"method": "r²SCAN+rVV10", "program": "dft", "energy_above_hull_meV_per_atom": 15, "band_gap_eV": 2.67, "band_gap_with_spin_orbit_eV": 2.63, "magnetic_order": "none"}, "notes_on_the_results": {"notes": ["With 2% less and more volume (steps of 0.02 in ln V), and the shape and atoms relaxed, the pressure changes by +0.72 and −0.66 GPa, which is a bulk modulus of 34.6 GPa. Each 1% of volume changes a by 0.37%, b by 0.40% and c by 0.24%, and the angles too.", "The r²SCAN+rVV10 gap changes by −42 meV when squeezed and by +25 meV when stretched. Those make no single slope. The squeezed side alone gives a dE/d ln V of 2.08 eV and the stretched side 1.26, and neither counts as a result.", "The least direct gap changes by −43 meV when squeezed and by +41 meV when stretched, so its dE/d ln V is 2.11 eV and its dE/dP is −60.9 meV per GPa."]}, "run_times": {"this_property": ["r²SCAN+rVV10 relaxation in a fixed cell, 9 runs (7 atoms, 216 k-points): from 15 s (1 step) to 57 s (5 steps) on 16 vCPUs (AMD EPYC), summing to 5.3 min.", "r²SCAN+rVV10 single point with band energies, 3 runs (7 atoms, bands at 99 k-points): from 7 s (4×4×4 k-mesh) to 10 s (48 k-points) on 16 vCPUs (AMD EPYC), summing to 27 s.", "Together these used 92 vCPU-minutes."]}}